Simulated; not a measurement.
{"formula": "Y2AuSi2", "space_group": "C2/m", "property": "electric field gradients and quadrupole couplings", "method": {"name": "r²SCAN", "program": "dft", "known_error": "These runs use the DFT code's usual PAW data, as the ground state did."}, "notes": ["The gradients are for atoms at rest. Vzz is the tensor's principal value of largest size. A coupling is the size of eQVzz/h, for the isotope's tabulated quadrupole moment Q (Stone, IAEA, INDC(NDS)-0833, 2021). A site's number counts its element's sites in the structure's order.", "Spin–orbit coupling is left out, which can move the gradients at and beside Au. In our tests it moved some heavy elements' by next to nothing, and Bi's in Bi₂Se₃ by over half.", "The gradients are those of the magnetic state, whose order, uneven filling of the orbitals or slight distortion can give a site a gradient or an asymmetry that the structure's symmetry forbids. Where it makes a site's atoms differ, the largest is given. An NQR line leaves out the hyperfine field of that order, which would split it."], "caution": "Some of these results are doubtful; see the notes after them.", "values": {"sites": {"Y1": {"Vzz_1e21_V_per_m2": 1.68, "asymmetry": 0.07}, "Y2": {"Vzz_1e21_V_per_m2": -2.31, "asymmetry": 0.61}, "Au": {"Vzz_1e21_V_per_m2": 16.5, "asymmetry": 0.17, "Vzz_axis": "at 88° to its shortest bond (to Si)", "isotope": "197Au", "quadrupole_coupling_size_MHz": 218, "highest_NQR_line_MHz": 110}, "Si1": {"Vzz_1e21_V_per_m2": 2.8, "asymmetry": 0.25}, "Si2": {"Vzz_1e21_V_per_m2": -3.18, "asymmetry": 0.76}}}, "structure": {"cell": {"a": 10.559, "b": 4.289, "c": 10.291, "beta": 118.29}, "sites": [["Y", "4i", 0.0071, 0, 0.3228], ["Y", "4i", 0.1886, 0, 0.1012], ["Au", "4i", 0.2734, 0, 0.6539], ["Si", "4i", 0.3692, 0, 0.4375], ["Si", "4i", 0.4792, 0, 0.1094]], "relaxed_in": "r²SCAN", "starting_structure": "a calculated one from the Alexandria database"}, "ground_state": {"method": "r²SCAN", "program": "dft", "energy_above_hull_meV_per_atom": 42, "magnetic_order": "ferromagnetic", "kind_of_order_is_decided_in_this_method": false}, "notes_on_the_results": {"notes": ["By Löwdin's projections in the DFT code, Au's d orbitals hold 9.53 electrons, and dxy + dx²−y² − (dxz + dyz)/2 − dz² is −0.05, with z along the axis of Vzz. These counts move charge from anions to cations, so they compare only between sites with like neighbours, and to about 0.03 electron. A positive imbalance makes Vzz more positive, but uneven p orbitals, which aren't counted, often outweigh it.", "The gradient at Au is less sure than the known error says. Those of linear gold(I) were 11 to 38% too small, and those of square-planar gold(III) up to 1.9 mm/s off, most of all where the measured one is near zero.", "At Y1, Y2, Si1 and Si2, a coarser mesh of k-points may change the gradient by up to a quarter, or by 0.04 × 10²¹ V/m² where it is small.", "The remaining notes are on the crystal's structure and ground state.", "The magnetic order is undecided, since a rougher run with opposed spins, which are slight within the atomic spheres, ended near or below parallel spins and wasn't followed up. DFT often gives a metal weak moments that the real one lacks, so this one's may not be real."]}, "run_times": {"this_property": ["r²SCAN single point with electric field gradients (10 atoms, 2,304 k-points, spin-polarised): 3.1 min on 16 vCPUs (Intel Xeon).", "r²SCAN single point with electric field gradients on a coarser k-mesh as a check (10 atoms, 960 k-points, spin-polarised): 1.9 min on 16 vCPUs (Intel Xeon).", "r²SCAN single point, 2 runs (10 atoms, 480 k-points, spin-polarised): 44 to 60 s each on 16 vCPUs (AMD EPYC).", "Together these used 1.8 vCPU-hours."]}}